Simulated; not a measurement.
{"formula": "Ca2Au6Zn3", "space_group": "R-3c", "property": "optical response and colour of a metal", "method": {"name": "r²SCAN", "program": "dft", "known_error": "In our tests on 21 metals, its reflectance near 633 nm missed the measured one by 4 percentage points in the median, but by 19 to 28 in copper, TiN and AuAl₂, and in an earlier test by 38 in VN."}, "notes": ["The spectrum is that of independent particles, without local fields or spin–orbit coupling. The free electrons' damping isn't calculated, but taken as 0.1 eV. The transitions between bands are smeared by 0.1 eV, and their lifetimes, which would smooth peaks and dips, are left out.", "A reflectance is a flat surface's at normal incidence, and the colour is that of its mirror reflection in daylight. They and ε are means over polarisations. The film is free-standing and has that mean ε, and the sunlight is AM1.5G. The sphere is far smaller than the wavelength, and a value for a range is a mean over photon energy.", "r²SCAN puts the filled d bands of Au too high, so any transitions from them begin too low, in a true metal by some tenths of an eV.", "The lowest plasmon is taken as the first energy at which ε₁ rises through zero with an ε₂ under 2, or under 5 if that zero is sharp."], "values": {"unscreened_plasma_energy_of_free_electrons_eV": 4.59, "least_unscreened_plasma_energy_over_polarisations_eV": 4.33, "polarisation_of_plasmon_and_onset": "along c", "lowest_plasmon_eV": null, "interband_onset_eV": null, "reflectance_percent": {"450 nm": 66, "550 nm": 68, "633 nm": 66, "650 nm": 66}, "permittivity_at_633_nm": {"ε1": -11, "ε2": 17}, "interband_ε2": {"0.5 eV": 93, "0.75 eV": 54, "1 eV": 33, "1.25 eV": 22, "1.5 eV": 17, "2 eV": 16, "3 eV": 5.2, "5 eV": 5.6}, "plasmonic_quality_−ε1/ε2_at_633_nm": 0.63, "colour_CIELAB": {"L*": 86, "a*": -3, "b*": 2, "C*": 3}, "sunlight_absorbed_by_an_opaque_piece_percent": 29, "daylight_through_a_10_nm_film_percent": 27, "width_of_hyperbolic_range_eV": 0.0, "absorption_of_a_small_sphere_in_water_um2_per_um3": {"400 to 700 nm": 24, "700 to 1350 nm": 5.0}, "mean_interband_ε2_from_800_to_2500_nm": 38}, "structure": {"cell": {"a": 8.263, "c": 21.841}, "sites": [["Ca", "12c", 0, 0, 0.0916], ["Au", "36f", 0.0118, 0.3671, 0.3505], ["Zn", "18e", 0.1926, 0, 0.25]], "relaxed_in": "r²SCAN", "starting_structure": "a guess, made by putting other elements into another crystal's structure, and relaxing or resizing it with learned potentials"}, "ground_state": {"method": "r²SCAN", "program": "dft", "energy_above_hull_meV_per_atom": 0, "magnetic_order": "none"}, "notes_on_the_results": {"notes": ["The free electrons' plasma energy is 4.59 eV (4.3 across c and 5.1 along c). The plasmon is given for light polarised along c, where the crystal conducts best. That polarisation's ε₁ first rises through zero at 7.48 eV, but with an ε₂ of 2.3 that is too damped to count as a plasmon. With such a loss a zero counts only if its width is under a fifth of its energy, and this one's width is more than that energy. That polarisation has no plasmon up to 22 eV.", "Up to 8 eV, the mean ε₂ of the transitions between bands has a local peak of 6.3 at 4.4 eV. For light polarised along c, the ε₂ of the transitions between bands is already over 1 at 0.3 eV, the lowest energy that is looked at, so no onset is given.", "At 633 nm, by axis, ε is −6.6 + 19i across c and −19 + 14i along c. Depending on the polarisation, it reflects 60% across c and 78% along c, a contrast of 18 points.", "Between 0.5 and 5 eV, a small sphere of it in water absorbs with its most prominent peak at 3.21 eV, where its cross-section for each volume is 73 μm² per μm³ and ε is −2.6 + 4.0i for the polarisation that absorbs most. The sphere's plasmon needs ε₁ near −3.5 and a small ε₂.", "From 7.48 eV to 7.72 eV, ε₁ is negative for one polarisation and positive for another. But to count as hyperbolic it has to be larger in size than ε₂ in both, and no such range is 0.05 eV wide. Within that stretch it comes nearest at 7.63 eV, where ε is −0.05 + 2.3i across c and 0.05 + 2.3i along c."]}, "run_times": {"this_property": ["r²SCAN single point with independent-particle optics (22 atoms, 162 k-points, 81-point k-mesh for the optics, 316 bands, k·p interpolation between the k-points): 2.4 min on 16 vCPUs (Intel Xeon)."]}}